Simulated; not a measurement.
{"material": "amorphous SiO₂/largely crystalline HfO₂ with an oxide layer of 75% Sn and 25% Mo", "family": "dipole layers between amorphous silica and largely crystalline hafnia", "design": {"dopant": "Sn", "codopant": "Mo", "share": 25}, "added_cations_1e14_per_cm2": {"Mo": 1.81, "Sn": 5.44}, "method": "Learned potentials made this structure. NEP89 quenched the two films, and PET-MAD relaxed them, and then, with every mass set to 25 u, melted the middle of the stack at 5000 K, held it at 3200 K for 4.5 ps, cooled it to 1400 K in 9 ps and then to 100 K, and relaxed it. r²SCAN at 500 eV (PAW, Γ point, dipole correction) then relaxed it for up to 12 steps, towards 0.12 eV/Å. Atoms tagged 0 stayed where the potentials put them, and those tagged 2 moved as one body. The undoped stacks' and crystalline oxides' values were calculated beforehand in the DFT code, with the same PAW files. A threshold shift is the vacuum step of a blank, which is the same stack with a layer of HfO₂, less this stack's.", "check_against_measurements": "This method missed its check: for six elements, differences between mean shifts were 0.32 V off, where 0.25 was allowed and predicting no change gives 0.44. That supports a large change's direction, and not its size. The other quantities are unchecked. No measured shift was compared for Mo. No measured shift was compared for Sn.", "limits": "There is no silicon channel, gate metal or fixed charge, and the layer was put at the interface by hand. The potentials have no explicit long-range electrostatics. PET-MAD's energies favour large dipoles more than r²SCAN's do, so it probably exaggerates differences between layers. The slab's free faces can set its gap. The melt's height is fixed by an assumed volume for each oxide, which the added thickness mostly repeats.", "note": "This is one small glass. Its step scatters from glass to glass by 0.6 to 1.2 V, depending on the layer, so only the mean of many is a prediction. A state's shares are as the DFT code divides it among the atoms, and another division would give other shares.", "zero_of_the_shifts": "The blank only adds HfO₂ to HfO₂, which should shift nothing, yet its vacuum step lies 0.26 ± 0.05 V from that of the stack with no layer, for an unknown cause. So the zero of these shifts is unsure by about that much, and those from the blank were mostly more negative than the measured ones. This layer's mean shift is negative from the blank and positive from the stack with no layer, so the calculation doesn't show which way it moves a threshold.", "threshold_shift_of_all_cells_V": {"mean": -0.128, "standard_error": 0.074, "cells": 120, "mean_from_the_stack_with_no_layer": 0.146}, "r2SCAN": {"vacuum_step_hafnia_less_silica_eV": -2.329, "slab_gap_eV": 2.927, "highest_filled_state_shares": {"O": 0.96, "Si": 0.02, "Hf": 0.0, "Sn": 0.01, "Mo": 0.0}, "lowest_empty_state_shares": {"O": 0.39, "Si": 0.01, "Hf": 0.01, "Sn": 0.04, "Mo": 0.54}, "threshold_shift_V": 0.711, "largest_force_left_eV_per_angstrom": 0.111, "dopants": {"Mo": {"effective_coordination_number": 4.39, "oxygen_bond_angstrom": 1.826, "share_of_its_oxygens_on_Si": 0.5, "share_of_its_oxygens_on_Hf": 0.1}, "Sn": {"effective_coordination_number": 5.24, "oxygen_bond_angstrom": 2.045, "share_of_its_oxygens_on_Si": 0.04, "share_of_its_oxygens_on_Hf": 0.85}}, "Si_O_Si_bridges": 42, "oxygens_on_one_Si": 12, "O_O_bonds": 0}, "structure_from_the_learned_potentials": {"cell_angstrom": [10.5, 10.5, 30.0], "elements": "O O O O Si O Si O O O O O Si O O Si Si Si O Si Si O O O Si O Si O O Si O O O Si O O O O O Si Si O O Si O O O O O Si Si O O O O O O Si Si O Si O O O Si Si O O Si O O Si O O Hf Hf O O O O O O O O O Hf Hf O Hf O Hf Hf Hf Hf O O Hf O Hf O O O O O O O O Hf Hf O Hf Hf Hf O O O Hf O O O O O O Hf O Hf O O O O O O Hf Hf O O O Hf O O O O Hf Hf O O O O O O O O O Sn O O O Sn Sn Sn Sn Sn O O O O Mo O Mo O", "tags": "10110000110111101011100100001110110111110001000101110100000011100101001011211212112221121211122221221211121222221122222121121111121221211112221211111111111111111111111111", "positions_angstrom": [[3.334, 7.348, 10.784], [8.443, 6.073, 7.935], [6.166, 6.197, 12.417], [4.297, 9.845, 11.011], [9.724, 2.888, 8.416], [2.887, 0.908, 8.121], [4.263, 3.494, 7.089], [10.034, 6.24, 5.925], [1.06, 9.166, 10.029], [4.562, 8.249, 12.968], [4.219, 4.968, 6.422], [10.024, 8.668, 12.033], [3.651, 1.775, 9.283], [2.862, 3.804, 12.545], [2.496, 4.892, 10.158], [7.697, 0.242, 5.946], [2.468, 5.072, 13.469], [8.454, 5.959, 6.302], [0.383, 0.674, 11.522], [2.181, 3.574, 11.089], [5.142, 6.833, 13.517], [3.634, 6.554, 8.284], [2.22, 6.694, 6.119], [9.136, 2.207, 12.623], [1.938, 1.7, 7.034], [7.77, 4.581, 5.712], [6.352, 8.117, 6.206], [4.83, 7.526, 6.061], [9.837, 6.491, 10.48], [5.653, 0.184, 10.707], [7.65, 5.119, 10.329], [3.028, 2.708, 6.333], [8.924, 8.829, 9.125], [8.97, 5.562, 9.435], [8.655, 2.882, 7.229], [9.356, 2.014, 9.784], [3.798, 5.944, 13.674], [9.772, 0.191, 18.944], [2.774, 2.138, 10.581], [10.048, 2.062, 11.296], [7.491, 9.409, 8.589], [9.236, 10.458, 5.502], [0.541, 7.594, 8.02], [0.739, 9.628, 11.541], [6.641, 9.567, 5.474], [3.904, 3.24, 8.681], [10.012, 4.357, 9.051], [6.746, 9.771, 9.966], [6.643, 8.289, 7.788], [3.61, 6.046, 9.836], [6.275, 5.107, 11.216], [2.109, 9.177, 12.329], [7.672, 0.173, 7.58], [0.354, 7.423, 14.061], [0.144, 10.117, 7.787], [0.609, 8.67, 5.619], [5.844, 3.1, 6.918], [0.024, 8.908, 8.868], [0.727, 7.261, 6.42], [7.322, 1.73, 5.394], [0.449, 6.854, 17.355], [0.602, 3.301, 11.273], [5.071, 5.429, 10.186], [1.306, 0.767, 5.862], [0.179, 10.134, 6.157], [3.57, 8.628, 11.76], [0.671, 2.4, 7.835], [1.318, 5.777, 12.486], [3.73, 6.478, 6.686], [7.495, 7.1, 5.66], [5.122, 1.228, 9.596], [7.357, 3.101, 6.3], [2.736, 9.882, 14.896], [3.74, 8.53, 17.41], [7.363, 7.155, 24.178], [0.702, 3.522, 20.41], [10.162, 7.391, 18.75], [8.511, 1.905, 24.606], [1.907, 4.713, 14.909], [8.837, 3.656, 22.793], [7.426, 2.095, 20.032], [10.059, 8.898, 20.963], [3.261, 5.401, 24.603], [0.863, 3.652, 22.6], [0.824, 8.904, 24.558], [6.752, 0.762, 16.472], [9.324, 1.596, 14.57], [8.512, 8.903, 24.606], [6.133, 0.256, 20.32], [6.112, 3.657, 22.593], [5.632, 7.611, 16.807], [3.389, 2.092, 18.938], [0.814, 7.271, 20.488], [7.363, 3.655, 24.179], [3.267, 8.908, 24.602], [6.071, 8.906, 24.547], [4.703, 8.907, 23.073], [7.102, 2.738, 17.222], [9.955, 8.905, 23.084], [3.266, 1.905, 24.602], [8.778, 0.898, 16.545], [3.582, 3.655, 22.785], [4.51, 0.175, 19.137], [2.721, 6.899, 19.983], [10.32, 3.219, 18.546], [3.587, 7.156, 22.793], [1.949, 1.68, 20.267], [4.702, 1.907, 23.072], [7.366, 0.154, 24.179], [0.822, 1.906, 24.561], [9.954, 1.906, 23.085], [2.116, 3.654, 24.183], [3.667, 8.713, 19.426], [4.953, 8.93, 20.973], [8.835, 7.158, 22.788], [6.066, 5.406, 24.55], [2.116, 7.155, 24.184], [6.113, 7.154, 22.591], [0.865, 7.158, 22.599], [7.459, 7.965, 17.521], [3.586, 0.158, 22.786], [4.884, 5.357, 20.921], [7.399, 8.727, 20.312], [2.121, 0.154, 24.184], [5.109, 7.145, 18.959], [6.344, 6.927, 20.534], [5.753, 3.585, 14.711], [10.055, 1.909, 21.025], [4.979, 1.962, 20.9], [0.818, 5.409, 24.551], [5.004, 3.64, 18.821], [8.509, 5.408, 24.602], [4.7, 5.404, 23.075], [3.584, 5.396, 18.776], [6.07, 1.908, 24.546], [5.579, 9.654, 16.141], [0.03, 5.417, 20.886], [1.021, 4.138, 16.542], [1.807, 5.985, 17.772], [8.839, 0.155, 22.793], [0.865, 0.154, 22.604], [6.114, 0.154, 22.593], [8.61, 8.947, 18.795], [9.95, 5.408, 23.078], [2.421, 0.857, 17.697], [4.37, 1.714, 13.526], [7.161, 1.389, 14.51], [7.197, 0.086, 18.478], [8.944, 5.958, 12.984], [10.195, 5.67, 16.585], [6.291, 0.952, 11.975], [1.854, 9.212, 20.046], [4.847, 1.62, 16.681], [3.659, 10.388, 16.516], [2.534, 4.004, 19.814], [0.696, 8.304, 16.689], [10.304, 10.465, 14.334], [0.993, 9.049, 14.891], [5.25, 3.654, 16.687], [0.602, 0.207, 20.481], [6.207, 3.691, 20.482], [8.742, 1.941, 18.388], [4.888, 5.594, 17.032], [5.855, 7.08, 14.927], [7.4, 5.311, 20.227], [6.061, 3.644, 11.958], [5.898, 2.334, 13.306], [3.02, 3.618, 17.355], [10.258, 6.787, 12.384], [10.42, 2.862, 15.545]]}, "structure_after_r2SCAN": {"cell_angstrom": [10.5, 10.5, 30.0], "elements": "O O O O Si O Si O O O O O Si O O Si Si Si O Si Si O O O Si O Si O O Si O O O Si O O O O O Si Si O O Si O O O O O Si Si O O O O O O Si Si O Si O O O Si Si O O Si O O Si O O Hf Hf O O O O O O O O O Hf Hf O Hf O Hf Hf Hf Hf O O Hf O Hf O O O O O O O O Hf Hf O Hf Hf Hf O O O Hf O O O O O O Hf O Hf O O O O O O Hf Hf O O O Hf O O O O Hf Hf O O O O O O O O O Sn O O O Sn Sn Sn Sn Sn O O O O Mo O Mo O", "tags": "10110000110111101011100100001110110111110001000101110100000011100101001011211212112221121211122221221211121222221122222121121111121221211112221211111111111111111111111111", "positions_angstrom": [[3.339, 7.35, 10.768], [8.443, 6.073, 7.935], [6.216, 6.243, 12.346], [4.273, 9.866, 11.0], [9.724, 2.888, 8.416], [2.887, 0.908, 8.121], [4.263, 3.494, 7.089], [10.034, 6.24, 5.925], [1.07, 9.157, 10.022], [4.555, 8.261, 12.944], [4.219, 4.968, 6.422], [10.003, 8.653, 12.006], [3.661, 1.77, 9.268], [2.832, 3.77, 12.539], [2.512, 4.878, 10.157], [7.697, 0.242, 5.946], [2.48, 5.093, 13.394], [8.454, 5.959, 6.302], [0.371, 0.663, 11.503], [2.186, 3.55, 11.066], [5.168, 6.838, 13.436], [3.634, 6.554, 8.284], [2.22, 6.694, 6.119], [9.11, 2.216, 12.565], [1.938, 1.7, 7.034], [7.77, 4.581, 5.712], [6.352, 8.117, 6.206], [4.83, 7.526, 6.061], [9.854, 6.501, 10.448], [5.641, 0.177, 10.675], [7.664, 5.115, 10.306], [3.028, 2.708, 6.333], [8.924, 8.836, 9.133], [8.976, 5.561, 9.416], [8.655, 2.882, 7.229], [9.341, 2.003, 9.766], [3.849, 5.91, 13.56], [9.72, 0.224, 18.81], [2.796, 2.117, 10.576], [10.045, 2.052, 11.259], [7.491, 9.409, 8.589], [9.236, 10.458, 5.502], [0.541, 7.594, 8.02], [0.718, 9.616, 11.522], [6.641, 9.567, 5.474], [3.904, 3.24, 8.681], [10.012, 4.357, 9.051], [6.734, 9.741, 9.97], [6.643, 8.289, 7.788], [3.611, 6.043, 9.825], [6.288, 5.124, 11.17], [2.086, 9.149, 12.315], [7.672, 0.173, 7.58], [0.356, 7.401, 14.024], [0.144, 10.117, 7.787], [0.609, 8.67, 5.619], [5.844, 3.1, 6.918], [0.024, 8.908, 8.868], [0.727, 7.261, 6.42], [7.322, 1.73, 5.394], [0.393, 6.863, 17.22], [0.606, 3.28, 11.236], [5.08, 5.438, 10.152], [1.306, 0.767, 5.862], [0.179, 10.134, 6.157], [3.559, 8.632, 11.735], [0.671, 2.4, 7.835], [1.352, 5.806, 12.41], [3.73, 6.478, 6.686], [7.495, 7.1, 5.66], [5.133, 1.214, 9.552], [7.357, 3.101, 6.3], [2.715, 9.937, 14.788], [3.682, 8.551, 17.256], [7.251, 7.178, 24.02], [0.637, 3.555, 20.263], [10.099, 7.4, 18.61], [8.398, 1.928, 24.448], [1.914, 4.809, 14.848], [8.725, 3.679, 22.635], [7.352, 2.126, 19.918], [9.962, 8.914, 20.788], [3.148, 5.424, 24.445], [0.751, 3.675, 22.442], [0.712, 8.927, 24.4], [6.728, 0.797, 16.366], [9.33, 1.586, 14.486], [8.4, 8.926, 24.448], [6.054, 0.268, 20.176], [5.999, 3.68, 22.435], [5.608, 7.638, 16.703], [3.334, 2.117, 18.807], [0.741, 7.285, 20.338], [7.251, 3.678, 24.021], [3.154, 8.931, 24.444], [5.958, 8.929, 24.389], [4.59, 8.93, 22.914], [7.067, 2.774, 17.132], [9.842, 8.928, 22.926], [3.153, 1.928, 24.444], [8.748, 0.95, 16.459], [3.47, 3.678, 22.627], [4.466, 0.182, 18.98], [2.646, 6.933, 19.844], [10.26, 3.249, 18.408], [3.474, 7.178, 22.635], [1.884, 1.7, 20.137], [4.59, 1.93, 22.914], [7.254, 0.176, 24.021], [0.709, 1.929, 24.402], [9.842, 1.929, 22.927], [2.003, 3.676, 24.025], [3.576, 8.741, 19.266], [4.852, 8.947, 20.824], [8.723, 7.181, 22.63], [5.953, 5.429, 24.392], [2.003, 7.178, 24.025], [6.0, 7.176, 22.433], [0.752, 7.181, 22.441], [7.416, 7.979, 17.464], [3.473, 0.181, 22.628], [4.787, 5.382, 20.759], [7.319, 8.758, 20.216], [2.008, 0.177, 24.026], [5.032, 7.19, 18.826], [6.262, 6.974, 20.389], [5.798, 3.623, 14.64], [9.976, 1.94, 20.862], [4.89, 1.983, 20.745], [0.706, 5.432, 24.393], [4.951, 3.66, 18.692], [8.396, 5.431, 24.444], [4.587, 5.427, 22.916], [3.526, 5.418, 18.658], [5.958, 1.931, 24.388], [5.562, 9.679, 16.044], [-0.058, 5.438, 20.739], [0.987, 4.158, 16.422], [1.747, 6.0, 17.661], [8.726, 0.178, 22.635], [0.752, 0.177, 22.445], [6.001, 0.177, 22.435], [8.571, 8.971, 18.725], [9.838, 5.431, 22.92], [2.382, 0.864, 17.579], [4.37, 1.74, 13.503], [7.156, 1.384, 14.427], [7.164, 0.113, 18.379], [8.976, 5.896, 12.942], [10.136, 5.672, 16.466], [6.29, 0.973, 11.925], [1.784, 9.234, 19.949], [4.822, 1.651, 16.578], [3.647, 10.425, 16.4], [2.468, 4.015, 19.678], [0.675, 8.321, 16.586], [10.284, 10.446, 14.26], [1.003, 9.047, 14.782], [5.219, 3.682, 16.569], [0.539, 0.238, 20.33], [6.138, 3.719, 20.342], [8.683, 1.972, 18.287], [4.84, 5.615, 16.939], [5.874, 7.07, 14.854], [7.314, 5.346, 20.124], [6.044, 3.672, 11.916], [5.901, 2.339, 13.238], [2.984, 3.636, 17.235], [10.259, 6.767, 12.336], [10.474, 2.849, 15.4]]}, "run_times": ["melt and quench of 2 cells with the learned potential PET-MAD, 64 runs (170 atoms): 3,435 to 5,877 s each on 4 vCPUs (AMD EPYC, Intel Xeon).", "r²SCAN relaxation, 128 runs (170 atoms): 149 to 1,060 s each on 16 vCPUs (AMD EPYC, Intel Xeon).", "HSE06 single point, 3 runs (170 atoms): 478 to 799 s each on 16 vCPUs (AMD EPYC, Intel Xeon)."]}